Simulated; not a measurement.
{"formula": "Y3CoIn", "space_group": "P-1", "property": "electric field gradients and quadrupole couplings", "method": {"name": "r²SCAN", "program": "dft", "known_error": "In our tests on 74 crystals, none a known magnet or with a U, 83 quadrupole couplings lay typically 10% from the measured ones, but small ones can be far off, and in four salts with nearly degenerate d orbitals Fe's Mössbauer splittings were mostly 1.6 to 3 times too large."}, "notes": ["The gradients are for atoms at rest. Vzz is the tensor's principal value of largest size. A coupling is the size of eQVzz/h, for the isotope's tabulated quadrupole moment Q (Stone, IAEA, INDC(NDS)-0833, 2021). A site's number counts its element's sites in the structure's order.", "Spin–orbit coupling is left out, which can move the gradients at and beside In. In our tests it moved some heavy elements' by next to nothing, and Bi's in Bi₂Se₃ by over half.", "The gradients are those of the magnetic state, whose order, uneven filling of the orbitals or slight distortion can give a site a gradient or an asymmetry that the structure's symmetry forbids. Where it makes a site's atoms differ, the largest is given. An NQR line leaves out the hyperfine field of that order, which would split it.", "The remaining notes are on the crystal's structure and ground state.", "r²SCAN puts the magnetic metals Cr, Fe and Co too low in energy beside many of their compounds, so one that has been made can seem unstable, most of all where that element is among its competing phases.", "r²SCAN can give a metal moments that are too large, or that the real one lacks, and can choose the wrong order."], "caution": "Some of these results are doubtful; see the notes after them.", "values": {"sites": {"Y1": {"Vzz_1e21_V_per_m2": 3.63, "asymmetry": 0.62}, "Y2": {"Vzz_1e21_V_per_m2": 7.5, "asymmetry": 0.43}, "Y3": {"Vzz_1e21_V_per_m2": -5.15, "asymmetry": 0.3}, "Co": {"Vzz_1e21_V_per_m2": -1.93, "asymmetry": 0.68, "isotope": "59Co", "quadrupole_coupling_size_MHz": 19.6, "highest_NQR_line_MHz": 3.99}, "In": {"Vzz_1e21_V_per_m2": -9.84, "asymmetry": 0.79, "Vzz_axis": "at 83° to its shortest bond (to In)", "isotope": "115In", "quadrupole_coupling_size_MHz": 184, "highest_NQR_line_MHz": 29.0}}}, "structure": {"cell": {"a": 5.467, "b": 6.409, "c": 8.585, "alpha": 71.66, "beta": 78.92, "gamma": 66.35}, "sites": [["Y", "2i", 0.0232, 0.1709, 0.118], ["Y", "2i", 0.3643, 0.4785, 0.2197], ["Y", "2i", 0.3684, 0.17, 0.6773], ["Co", "2i", 0.4509, 0.8543, 0.9793], ["In", "2i", 0.1115, 0.7412, 0.5276]], "relaxed_in": "r²SCAN", "starting_structure": "a calculated one from the Alexandria database"}, "ground_state": {"method": "r²SCAN", "program": "dft", "energy_above_hull_meV_per_atom": 99, "magnetic_order": "antiferromagnetic"}, "notes_on_the_results": {"notes": ["By Löwdin's projections, In's p orbital along the axis of Vzz holds 0.98 electrons, and the two across it 0.82 each on average. These counts move charge from anions to cations, so they compare only between sites with like neighbours, and to about 0.03 electron. In our tests an imbalance of under 0.2 electron followed the gradient poorly.", "At Y1, Y2, Y3 and Co, a coarser mesh of k-points may change the gradient by up to a quarter, or by 0.04 × 10²¹ V/m² where it is small.", "The remaining notes are on the crystal's structure and ground state.", "Against the structure on which the magnetic orders were first compared, the lowest one's relaxation strains the crystal by up to 1.0% and shifts atoms by up to 0.08 Å."]}, "run_times": {"this_property": ["r²SCAN single point with electric field gradients, 2 runs (20 atoms, spin-polarised): 4.1 min (192 k-points) and 10 min (378 k-points) on 16 vCPUs (AMD EPYC).", "r²SCAN single point (20 atoms, 192 k-points, spin-polarised): 7.1 min on 16 vCPUs (AMD EPYC).", "Together these used 5.7 vCPU-hours."]}}